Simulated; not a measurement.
{"formula": "NaClO3", "space_group": "P2_13", "property": "the elastic constants, and the bulk, shear and Young's moduli", "method": {"name": "small strains, starting from the crystal as relaxed in BEEF-vdW", "program": "VASP 6.6.1", "run_in": "BEEF-vdW", "as_run": ["VASP strained the relaxed crystal, in BEEF-vdW."], "in_general": "The cell is strained slightly along each independent direction, its atoms are relaxed, and the elastic constants are read from the stresses, in the ground state's own method and magnetic order. The moduli are Hill's means for a dense polycrystal at 0 K. They say how a perfect crystal gives at first, and nothing of when it yields or breaks. Our DFT code, VASP or ABINIT gives the forces and stresses, and our own scripts fit the constants to them. Outside our DFT code they also relax the atoms, and they correct VASP's stress for its cutoff."}, "notes": ["VASP strained the relaxed crystal, in BEEF-vdW."], "values": {"bulk_modulus_in_GPa": 26, "shear_modulus_in_GPa": 14, "Young's_modulus_in_GPa": 35}, "structure": {"cell": {"a": 6.722}, "sites": [["Na", "4a", 0.0649, 0.0649, 0.0649], ["Cl", "4a", 0.4204, 0.4204, 0.4204], ["O", "12b", 0.0005, 0.1924, 0.4027]], "relaxed_in": "BEEF-vdW", "starting_structure": "a measured one from the Crystallography Open Database"}, "notes_on_the_results": {"notes": ["Elastic constants in GPa (atoms relaxed under strains of about 1%): C₁₁ = 48.4, C₁₂ = 15.4, C₄₄ = 12.2.", "A polycrystal, by Hill's mean: bulk modulus 26.4 GPa, shear modulus 13.8 GPa, Young's modulus 35.2 GPa, Poisson's ratio 0.28."]}, "run_times": {"this_calculation": ["The learned potential PET-OMat, finite-difference Hessian to precondition DFT's relaxation, 3 runs (20 atoms): 9 to 14 s each on 4 vCPUs (Intel Xeon), summing to 35 s.", "VASP, BEEF-vdW relaxation in a fixed cell for the elastic constants, 3 runs (20 atoms, 54 k-points): from 99 s (2 steps) to 4.7 min (3 steps) on 32 vCPUs (AMD EPYC), summing to 9.8 min.", "Together these used 5.3 vCPU-hours."]}}